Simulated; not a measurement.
{"material": "amorphous Hf₅₈La₂₃Ta₁₉ oxide", "nominal_atomic_percent": {"Hf": 19.46, "La": 7.72, "O": 66.44, "Ta": 6.38}, "how_its_cells_were_made": "The learned potential PET-MAD-S 1.6 cooled 6 melts of about 99 atoms (starting temperature 4300 to 4500 K) at 95 to 99 K/ps, with its pressure corrected to DFT's, to 45% of their starting temperature, and then to 300 K in a few ps. VASP, in r²SCAN+rVV10 without spin, then relaxed each glass's atoms and volume at 0 K. Springs kept the hot anions from pairing. So fast a quench leaves more disorder than a real glass has, and the composition may really crystallise or unmix.", "cell": "Number 6 of 6. One cell's values scatter about the glass's.", "atoms_in_the_cell": {"Hf": 20, "La": 8, "O": 67, "Ta": 6}, "structure": {"method": "A learned potential's quench, last relaxed in r²SCAN+rVV10 by our DFT code.", "cubic_cell_side_angstrom": 11.076, "positions_angstrom": {"Hf": [[8.84, 10.03, 5.85], [10.74, 1.68, 7.24], [0.71, 5.44, 0.59], [10.17, 6.47, 6.01], [5.51, 1.91, 5.49], [1.7, 9.04, 6.15], [8.05, 5.22, 0.36], [2.97, 1.35, 7.31], [10.79, 9.69, 8.48], [7.23, 7.2, 4.47], [3.04, 0.17, 3.96], [7.36, 4.25, 7.72], [8.41, 2.39, 4.6], [2.45, 3.2, 2.1], [7.79, 1.6, 0.78], [6.23, 4.2, 2.75], [0.93, 6.48, 8.69], [1.91, 4.23, 5.69], [7.73, 10.5, 3.01], [1.62, 0.85, 10.22]], "La": [[3.9, 6.26, 3.87], [3.38, 8.29, 10.34], [4.61, 3.52, 10.39], [10.91, 0.61, 2.59], [5.28, 9.63, 6.14], [9.54, 8.74, 0.48], [7.68, 7.63, 8.25], [7.17, 0.79, 8.5]], "O": [[3.94, 1.98, 1.0], [9.52, 10.25, 3.94], [7.51, 7.16, 10.8], [0.83, 7.54, 4.95], [8.69, 1.62, 10.04], [0.41, 10.31, 10.27], [6.33, 0.46, 1.95], [1.52, 8.51, 8.16], [4.34, 4.26, 2.33], [1.4, 2.6, 6.73], [3.45, 7.95, 6.02], [7.57, 0.62, 5.23], [10.85, 9.6, 6.38], [6.12, 0.99, 10.64], [5.86, 5.62, 8.08], [7.25, 9.78, 7.33], [0.24, 9.36, 1.88], [9.27, 3.41, 0.51], [0.52, 6.49, 2.49], [2.38, 4.4, 0.44], [1.19, 0.33, 7.98], [11.07, 4.89, 9.83], [10.18, 1.79, 5.3], [9.24, 2.98, 7.85], [0.35, 3.95, 2.15], [8.63, 1.51, 2.81], [4.84, 8.25, 8.38], [0.2, 2.22, 9.33], [2.33, 4.44, 3.8], [10.91, 4.75, 4.83], [3.33, 10.75, 10.51], [8.53, 5.56, 6.67], [5.61, 7.73, 3.07], [7.74, 8.74, 1.98], [9.72, 5.91, 1.15], [8.37, 4.79, 9.46], [7.13, 2.98, 6.19], [1.16, 7.13, 10.69], [9.49, 0.13, 7.61], [0.83, 5.5, 6.95], [5.36, 9.32, 0.47], [3.52, 5.35, 6.15], [2.9, 10.71, 6.08], [1.24, 1.64, 0.9], [6.21, 3.02, 8.8], [9.23, 6.6, 4.01], [3.08, 2.05, 9.17], [6.13, 5.44, 4.31], [8.73, 8.01, 5.98], [3.64, 10.62, 2.22], [6.75, 3.55, 0.79], [1.54, 9.89, 4.13], [3.68, 2.62, 5.79], [7.1, 9.28, 4.55], [8.58, 4.06, 3.3], [8.91, 10.94, 1.12], [4.95, 0.3, 4.48], [4.76, 6.72, 0.37], [6.37, 2.56, 3.79], [10.32, 7.34, 7.99], [7.03, 5.96, 1.92], [9.08, 9.18, 9.38], [5.05, 0.83, 7.21], [5.99, 7.3, 6.1], [3.03, 6.28, 8.69], [2.79, 7.93, 2.49], [1.98, 1.7, 3.48]], "Ta": [[10.16, 5.09, 3.14], [4.71, 0.18, 0.79], [1.11, 8.23, 3.07], [9.77, 3.26, 9.76], [6.14, 7.69, 1.21], [4.4, 6.66, 7.37]]}}, "density": {"method": "The volume that VASP's r²SCAN+rVV10 gave after the learned potential's quench.", "known_error": "It was 4% from the measured density (root mean square) in 45 oxide glasses and dense films.", "g_per_cm3": 8.36}, "thermal_conductivity": {"method": "Calculated by the harmonic theory of Allen and Feldman, in r²SCAN+rVV10 without spin, by our plane-wave PAW DFT code. That relaxed the cell's atoms again at its volume, to 0.003 eV/Å, and found its force constants by perturbation theory, at 500 eV and Γ. They were interpolated to 4×4×4 wavevectors, with the long-ranged forces of the Born charges. A mode's diffusivity sums its couplings to the others by the heat flux, and we gave that sum's delta function a Gaussian's standard deviation of 1 meV, which is four spacings of the lower half of the modes. The modes have Bose–Einstein statistics, and the structure is frozen at every temperature. Anharmonicity, the long free paths of sound waves, any electrons' heat and a film's interfaces are left out.", "known_error": "It usually reads low, and it failed its check on films. For about 55 bulk oxide glasses at room temperature, it gave a median 0.8 of the measured value, and 0.65 to 1.1 for eight in ten. About a quarter of those were measured as diffusivities, which we multiplied by our own heat capacities. For 19 oxide and nitride films the median was 0.8 too, but that range was 0.5 to 1.6, and it predicted the changes between one laboratory's films no better than assuming none. In–Zn and In–Ga–Zn oxides read 0.45 to 0.75, and no oxide of Hf or Zr could be checked. Other temperatures are nearly unchecked, and the cold values can be much lower still, as Si₃N₄'s was at 100 K.", "at_300_k_w_per_m_k": 0.767, "along_x_y_and_z_at_300_k_w_per_m_k": [0.813, 0.757, 0.732], "by_temperature_w_per_m_k": {"100 K": 0.392, "150 K": 0.534, "200 K": 0.639, "250 K": 0.714, "300 K": 0.767, "400 K": 0.834, "500 K": 0.87, "600 K": 0.892}}, "dielectric_response": {"method": "Perturbation theory in r²SCAN+rVV10 by our DFT code, on a shifted 2×2×2 mesh, with the ions' part from the harmonic modes at Γ. One soft mode can dominate that part in a cell.", "known_error": "These weren't themselves checked against measurements. In 356 oxide cells both constants were a median 2% above those of a method in VASP, whose static constant erred by about 25% against measured oxides. That one was 1.6 to 1.8 times too high for five of nine films with much La or Zr, and only 0.4 to 0.6 of the four highest measured constants, those of Nb₂O₅, SrTa₂O₆, LaLuO₃ and a bismuth borate.", "electronic_dielectric_constant": 4.31, "static_dielectric_constant": 21.8, "mean_born_charges_e": {"Hf": 4.97, "La": 4.25, "O": -2.53, "Ta": 6.04}}, "run_times": ["r²SCAN+rVV10 relaxation, perturbation theory with a field and Allen–Feldman sums in our DFT code (101 atoms): 808 s on 16 vCPUs (AMD EPYC)."]}